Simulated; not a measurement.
{"formula": "Tl4NpO5", "space_group": "I4/m", "property": "relaxed structure and formation energy", "method": {"name": "r²SCAN", "program": "dft", "known_error": "On compounds of Pa to Cm in our tests, with or without rVV10, it missed over 50 measured formation enthalpies by 0.07 to 0.08 eV per atom and 147 volumes by 2.2% on average."}, "notes": ["A learned potential took the relaxation's first steps, and DFT finished it. No distortion of lower symmetry was looked for, except any that an order of spins or orbitals brings, so the crystal may be unstable against one.", "The values with spin–orbit coupling rest on a further run, with no atom moved and the spins started along c. All the others leave it out. With Pa to Cm we haven't tested the coupling's effect on the formation energy against measurement, and it can differ much between functionals and between programs.", "The hull is built from a list of measured and predicted phases of these elements, in the same method. Most of those were relaxed by a learned potential and then loosely by DFT, which in a few left the potential's cell as it was.", "In our tests the cohesive energies of Th to Cm missed by up to 1 eV per atom.", "Without spin–orbit coupling, which lowers free atoms of Tl, Pb, Bi and Po, the cohesive energy is too high.", "A label such as O1 counts that element's sites, in the structure's order.", "The formation energy is relative to hcp Tl, α-Np and O₂ molecules.", "Our list of phases has no other structure of this formula, so none was compared.", "A partly filled 5f shell has several states in r²SCAN, and a calculation can end in one that is up to 0.1 eV per atom above the lowest, with another gap and another ranking of the magnetic orders.", "The moments on neptunium are the spins alone, without the orbital moment, which opposes the spin and is usually as large or larger. The real moments on neptunium, and their order, may be quite different, or they may vanish.", "Neptunium has no stable isotope, so this crystal is radioactive.", "Its gap is called direct or indirect in the zone of the magnetic cell, which is twice as large as the crystal's primitive cell and folds its bands. r²SCAN puts the filled 5f levels of neptunium too high and the empty ones too low, so the real gap may be much wider than r²SCAN's, as it was by 1.5 to 2 eV in our tests of three dioxides.", "With spin–orbit coupling a gap in r²SCAN is usually too narrow, so it needn't be nearer the real one than the gap without.", "r²SCAN can choose the wrong magnetic order, or give one to a crystal that really has none."], "values": {"formation_energy_eV_per_atom": -1.724, "energy_above_hull_meV_per_atom": 0, "cohesive_energy_eV_per_atom": 4.41, "band_gap_eV": 1.72, "gap_is_direct": true, "least_direct_gap_eV": 1.72, "density_g_per_cm3": 9.7, "volume_Å3_per_atom": 19.42, "magnetic_order": "antiferromagnetic", "kind_of_order_is_decided_in_this_method": true, "net_moment_μB_per_formula_unit": 0.0, "formation_energy_with_spin_orbit_eV_per_atom": -1.69, "band_gap_with_spin_orbit_eV": 1.38, "dimensions_of_bonding": 3, "is_polar": false, "nearest_neighbours_Å": {"Np–O": 2.03, "Tl–O": 2.53}, "neighbours": {"Tl": "4 O (1 at 2.53, 2 at 2.62 and 1 at 2.97 Å) [TlO₄, all to one side, with angles of 64, 83, 113 and 115°; 2 more O at 3.53 Å]", "Np": "6 O (4 at 2.03 and 2 at 2.19 Å) [NpO₆ octahedron]", "O1": "2 Np at 2.19 Å (180° apart) and 4 Tl at 2.97 Å", "O2": "1 Np at 2.03 Å and 3 Tl (1 at 2.53 and 2 at 2.62 Å)"}, "shortest_distances_of_other_pairs_Å": {"Tl–Tl": 3.63, "Tl–Np": 3.69}, "lowest_mixture_of_other_formulas": [{"formula": "Tl2NpO4", "space_group": "I4/mmm", "share_of_atoms": 0.7, "formation_energy_eV_per_atom": -2.129, "structure_is_by_analogy": true}, {"formula": "Tl2O", "space_group": "R-3m", "share_of_atoms": 0.3, "formation_energy_eV_per_atom": -0.664, "structure_is_from": "the Materials Project"}], "energy_above_that_mixture_meV_per_atom": -35}, "structure": {"cell": {"a": 9.42, "c": 4.376}, "sites": [["Tl", "8h", 0.198, 0.4103, 0], ["Np", "2a", 0, 0, 0], ["O", "2b", 0, 0, 0.5], ["O", "8h", 0.1447, 0.841, 0]], "relaxed_in": "r²SCAN", "before_relaxation": {"source": "a calculated one, made by putting other elements into a structure from the Materials Project or the Crystallography Open Database and relaxing it with the learned potential PET-OMat", "space_group": "I4/m", "cell": {"a": 9.707, "c": 4.354}, "sites": [["Tl", "8h", 0.2001, 0.406, 0], ["Np", "2a", 0, 0, 0], ["O", "2b", 0, 0, 0.5], ["O", "8h", 0.1433, 0.8453, 0]]}}, "notes_on_the_results": {"notes": ["Through its 4 O, Tl shares edges with 2 Tl and 2 Np, and corners with 5 Tl (Tl–O–Tl 90 to 180°) and 1 Np. Through its 6 O, Np shares edges with 8 Tl, and corners with 4 Tl and 2 Np (Np–O–Np 180°).", "The relaxed crystal is itself among the listed phases, one from Alexandria."]}, "run_times": {"relaxation_and_ground_state": ["r²SCAN single point, 7 runs: from 10 s (10 atoms, 48 k-points, light settings) to 78 s (10 atoms, 192 k-points, spin-polarised) on 4 vCPUs, summing to 3.5 min.", "r²SCAN single point, 6 runs (spin-polarised): from 14 s (20 atoms, 24 k-points, light settings) to 51 s (20 atoms, 96 k-points) on 16 vCPUs, summing to 2.7 min.", "r²SCAN relaxation (10 atoms, 48 k-points, spin-polarised, 11 steps): 2.5 min on 4 vCPUs (Intel Xeon Platinum 8375C).", "r²SCAN single point with band energies, 2 runs (20 atoms, 96 k-points, spin-polarised): 48 s (bands at 30 k-points) and 2.4 min (bands at 104 k-points) on 16 vCPUs.", "r²SCAN single point with band energies, 2 runs (20 atoms, spin-polarised): 73 s (18 k-points, bands at 10 k-points) and 2.4 min (96 k-points, bands at 44 k-points) on 4 vCPUs.", "r²SCAN+SOC single point with band energies (20 atoms, 18 k-points, bands at 10 k-points): 9.8 min on 4 vCPUs (Intel Xeon 6975P-C).", "r²SCAN+SOC single point with band energies (20 atoms, 18 k-points, with a search for the band edges over many further k-points): 16 min on 16 vCPUs (AMD EPYC).", "Together these used 7.2 vCPU-hours."]}}